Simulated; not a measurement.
{"formula": "Sc5Hf5Sn6", "space_group": "Amm2", "property": "orbital make-up of the electronic states", "method": {"name": "r²SCAN, with Löwdin's projections of the states", "program": "our DFT code", "known_error": "In our tests on 61 crystals, our DFT code and VASP agreed within 0.05 eV on a centre and 1 point on a share nine times in ten, but another choice of orbitals often changes a share by 10 to 60% of itself, and typically moves a centre by 0.1 eV, or by 0.3 for an early metal's d and 0.7 for a metal's p."}, "notes": ["Our DFT code projects the states on free atoms' orbitals, made orthogonal by Löwdin's method, and our own script averages over energy, so counts and shares are approximate.", "A shell's centre is the mean energy of the middle 80% of its filled states, over all its element's atoms, and its marks are the means around their 10% and 90% points. Its count includes its share of the bonds, so a formally empty shell has one too.", "Energies are from the Fermi level, and states are counted down to −17 eV. A shell may have gaps between its marks, so its centre is a mean and needn't be a level. Weight in a distant band can pull a mark far out, and the centre too.", "Densities of states are of both spins, and are converged to about 5%, except beside narrow peaks and in dips. Those at the Fermi level are averaged over about 0.1 eV, so beside a steep edge they take in its tail.", "The rest of the states lies in shells that aren't named, such as most elements' outer s, or in no orbital, as between the atoms. Most metals' empty p shells aren't projected on, so their neighbours' counts and shares take in part of that weight.", "The d shell of Sc is wide enough to take in part of the neighbours' states, so its weight in the filled states and at the Fermi level can be too high.", "These states are calculated without spin–orbit coupling, which would split Hf 5d and Sn 5p."], "caution": "The crystal's structure or ground state is in some doubt; see the notes after the results.", "values": {"filled_shells": {"Sc 3d": {"electrons_per_atom": 1.9, "centre_eV": -1.66, "lower_mark_eV": -5.3, "upper_mark_eV": -0.2}, "Hf 5d": {"electrons_per_atom": 3.0, "centre_eV": -1.77, "lower_mark_eV": -5.2, "upper_mark_eV": -0.3}, "Sn 5s": {"electrons_per_atom": 1.3, "centre_eV": -8.02, "lower_mark_eV": -9.3, "upper_mark_eV": -5.0}, "Sn 5p": {"electrons_per_atom": 3.2, "centre_eV": -2.79, "lower_mark_eV": -5.1, "upper_mark_eV": -1.3}}, "states_at_the_fermi_level_per_eV_per_atom": 0.49, "mean_states_per_eV_per_atom_in_ranges_from_the_fermi_level": {"−1.5 to 0 eV": 0.67, "−0.3 to 0 eV": 0.59, "0 to 0.3 eV": 0.45, "0 to 1.5 eV": 0.74}, "shares_at_the_fermi_level_percent": {"Sc 3d": 52, "Hf 5d": 39, "Sn 5p": 4, "the rest": 5}, "states_at_the_fermi_level_per_eV_per_atom_of_its_element": {"Sc 3d": 0.8, "Hf 5d": 0.61, "Sn 5s": 0.003, "Sn 5p": 0.053}}, "structure": {"cell": {"a": 5.821, "b": 14.499, "c": 8.414}, "sites": [["Sc", "2a", 0, 0, 0], ["Sc", "8f", 0.2508, 0.1673, 0.2611], ["Hf", "2b", 0.5, 0, 0.5237], ["Hf", "4d", 0, 0.1191, 0.6388], ["Hf", "4e", 0.5, 0.1193, 0.8765], ["Sn", "2a", 0, 0, 0.3659], ["Sn", "2b", 0.5, 0, 0.1514], ["Sn", "4d", 0, 0.1955, 0.9569], ["Sn", "4e", 0.5, 0.1969, 0.5627]], "relaxed_in": "r²SCAN", "starting_structure": "a calculated one from the Alexandria database"}, "ground_state": {"method": "r²SCAN", "program": "our DFT code", "energy_above_hull_meV_per_atom": 29, "magnetic_order": "antiferromagnetic", "kind_of_order_is_decided_in_this_method": false}, "notes_on_the_results": {"notes": ["Within 1.5 eV of the Fermi level the density of states, per eV and atom and averaged over about 0.1 eV, is highest (1.46) at −1.45 eV. It stays above half of that from −1.78 to −1.18 eV, which reaches beyond those 1.5 eV. Within 1.5 eV of the Fermi level it is lowest (0.36) at −1.05 eV.", "The remaining notes are on the crystal's structure and ground state.", "The magnetic order is undecided, since the lowest states are too close to rank with confidence. DFT often gives a metal weak moments that the real one lacks, so this one's may not be real."]}, "run_times": {"this_property": ["Our DFT code, r²SCAN single point with density of states (16 atoms, 150 k-points, 891-point k-mesh for the density of states, spin-polarised): 16 min on 16 vCPUs (Intel Xeon)."]}}